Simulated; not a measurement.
{"fragment": "RhCl2", "formula": "RhCl2", "face": "Rh(111)", "about": "Part of a network of reactions for the thermal atomic layer deposition of Rh on itself. The slab was cut from the crystal at rev-vdW-DF2's lattice (a = 3.811 Å), and is 6.6 Å thick, with its lowest 50% of atoms held. In rev-vdW-DF2's tests of this slab with Cl, CO and an adatom, a finer k-mesh than the energies' moved an energy of adsorption by up to 0.01 eV (0.6%), a wider cell (where the site was the same) by 0.04 eV (2.1%), and more held layers by 0.06 eV (3.0%), where the percentages are of those energies' mean size. The clean slab has no moment in rev-vdW-DF2, but r²SCAN+rVV10 has a magnetic state that is 3 meV an atom lower, which isn't used.", "method": "Plane-wave PAW DFT. rev-vdW-DF2 made the structures and vibrations, from starts that learned potentials proposed, and r²SCAN+rVV10, optB88-vdW and RPBE are single points on those structures. optB88-vdW is close kin to rev-vdW-DF2, so their agreement shows little, and RPBE has no dispersion, so it binds large fragments too weakly. A star marks what is adsorbed. Each fragment is alone in its cell on a clean face, where a film that grows is crowded and rough. Energies are electronic, with no zero-point energy unless they say so. The slab is Rh64, with its lowest 32 atoms held, in a cell of 1.01 nm² by 22.5 Å, with a dipole correction. Its k-mesh is 2×2 shifted for structures and 3×3 shifted for energies, which are extrapolated from a Gaussian smearing of 0.2 eV. Each energy had a search for lower electronic states. rev-vdW-DF2's also tested for a magnet, and the other methods have spin only where it found one. Free molecules and solids were relaxed in rev-vdW-DF2 too, in cells and meshes of their own, and each method has one cutoff for them and the slab. Atoms count as bonded within 1.22 times the sum of their covalent radii plus 0.1 Å, and hollows of different stacking aren't told apart. Wavenumbers are with the slab held still, so by the reduced mass the stretch of a bond to one of its atoms is too low, by up to about half where that atom is much the lighter.", "search": "The learned potential PET-MAD relaxed 112 starts, which were made by docking it at random sites. It then tried 64 changes to the lowest. Another learned potential relaxed 144 more starts. DFT relaxed 3 of the proposed structures.", "known_errors": ["Against 9 binding energies of H, O and small molecules on Ru, Rh and Ir, derived from measurements, the mean absolute error was 0.33 eV (29% of the mean size) in rev-vdW-DF2, 0.49 (43%) in r²SCAN+rVV10, 0.33 (29%) in optB88-vdW and 0.29 (25%) in RPBE. In rev-vdW-DF2, all of them were too strong. RPBE's error is mostly that of NH₃ and two alkanes, which it binds too weakly or not at all. In rev-vdW-DF2, 7 differences between them of over 0.2 eV (0.61 on average) were 25% off, and 100% had the right sign. So rev-vdW-DF2 missed our pass mark (0.2 eV and 25%, with differences under 50% off and 85% right in sign). Trends between faces are barely tested. No measured case had a halogen, a precursor or a large ligand, or was on Mo or a compound.", "In all 26 whole reactions that were checked against tabulated enthalpies (of metal halides, carbonyls and RuO₄), all four methods put the way from the gaseous precursor to the film too far uphill, by a mean 1.6 to 1.9 eV a molecule (47% to 57% of the mean size). Their spread doesn't show this error, and how it's shared among the steps is unknown.", "A random 75 early fragments were searched again, about three times as hard and from another seed. In rev-vdW-DF2 that found a state over 0.1 eV lower (3% of a mean formation energy) in 6 of them, by at most 0.8 eV. The larger ones among them had had about 50 to 65 starts on PET-MAD, where later ones have 112."], "first_starts_that_became_something_else_on_PET-MAD": {"RhCl* + Cl*": 7}, "formation_energy_eV": {"reaction": "Rh(solid) + 2 HCl(g) → RhCl2* + H2(g)", "rev-vdW-DF2": -1.26, "r²SCAN+rVV10": -1.59, "optB88-vdW": -1.37, "RPBE": -0.38, "range": "1.21 eV, 105% of their mean size (0.33 eV without RPBE)", "signs": "agree"}, "in_rev-vdW-DF2": {"bonded": "Rh to 3 Rh; Cl to 2 Rh; Cl to 1 Rh", "bonds_to_the_slab_Å": {"Rh1–Rh(s)": [2.48, 2.59, 2.75], "Cl2–Rh(s)": [2.5, 2.5], "Cl3–Rh(s)": [2.4]}, "own_bonds_Å": {"Rh1–Cl2": 2.35, "Rh1–Cl3": 2.3}, "bader_charge_e": -0.49, "bader_charges_e": {"Rh1": 0.28, "Cl2": -0.39, "Cl3": -0.39}, "work_function_eV": {"clean": 5.43, "with_it": 5.25}, "d_band_centre_of_the_bonded_atoms_when_clean_eV": -1.77, "largest_move_of_a_slab_atom_Å": 0.08, "wavenumbers_cm-1": "61 67 71 102 161 177 197 242 279", "poses_and_their_eV_above_it_on_the_structures_mesh": [["Rh to 3 Rh; Cl to 2 Rh; Cl to 1 Rh", 0.0], ["Rh to 3 Rh; Cl to 1 Rh (×2)", 0.05]], "structure_Å": "Rh1 0.00 0.00 2.07; Cl2 2.35 -0.01 2.14; Cl3 -2.13 -0.80 2.41; Rh(s) 1.52 1.10 0.05; Rh(s) 0.22 -1.32 -0.01; Rh(s) -1.14 1.11 0.02; Rh(s) 2.92 -1.28 0.06; Rh(s) -2.49 -1.27 0.08"}, "run_times": ["a search for a fragment's poses with the learned potential PET-MAD (67 atoms): 296 s on 16 vCPUs (AMD EPYC).", "relaxations with a learned potential, and not DFT (67 atoms): 15 s on one shared H100.", "rev-vdW-DF2 relaxation of a slab, 4 runs (64 to 67 atoms): 27 to 165 s each on 16 vCPUs (AMD EPYC).", "rev-vdW-DF2 single point on a slab, with a search for lower electronic states, 4 runs (64 to 67 atoms): 21 to 353 s each on 16 vCPUs (AMD EPYC).", "r²SCAN+rVV10 single point on a slab, with a search for lower electronic states, 2 runs (64 to 67 atoms): 103 to 158 s each on 16 vCPUs (AMD EPYC).", "optB88-vdW single point on a slab, with a search for lower electronic states, 2 runs (64 to 67 atoms): 43 to 54 s each on 16 vCPUs (AMD EPYC).", "RPBE single point on a slab, with a search for lower electronic states, 2 runs (64 to 67 atoms): 26 to 46 s each on 16 vCPUs (AMD EPYC).", "rev-vdW-DF2 force constants of an adsorbate by finite differences in the DFT code (67 atoms): 282 s on 16 vCPUs (AMD EPYC)."]}